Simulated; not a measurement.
{"formula": "Cs2CaH4", "space_group": "I4/mmm", "property": "relaxed structure and formation energy", "method": {"name": "r²SCAN", "program": "dft", "known_error": "On compounds other than oxides and halides in our tests, it missed measured formation enthalpies by 0.06 eV per atom and volumes by 1.6% on average. Its competing phases and elements may have used any of our builds. Put on one zero, their energies agreed within 0.13 meV per atom in nine of ten, but about one magnetic run in fifty ended in another state."}, "notes": ["A learned potential took the relaxation's first steps, and DFT finished it. No distortion of lower symmetry was looked for, except any that an order of spins or orbitals brings, so the crystal may be unstable against one.", "The hull is built from a list of measured and predicted phases of these elements, in the same method. Most of those were relaxed by a learned potential and then loosely by DFT, which in a few left the potential's cell as it was.", "The formation energy leaves out zero-point energy, which matters with so much hydrogen.", "A label such as H1 counts that element's sites, in the structure's order.", "The formation energy is relative to bcc Cs, fcc Ca and H₂ molecules.", "The gap in r²SCAN is typically 20 to 30% too narrow, by our tests."], "values": {"formation_energy_eV_per_atom": -0.448, "energy_above_hull_meV_per_atom": 0, "cohesive_energy_eV_per_atom": 2.28, "band_gap_eV": 3.45, "gap_is_direct": false, "least_direct_gap_eV": 3.47, "density_g_per_cm3": 3.15, "volume_Å3_per_atom": 23.37, "magnetic_order": "none", "dimensions_of_bonding": 3, "is_polar": false, "nearest_neighbours_Å": {"Ca–H": 2.3, "Cs–H": 3.17}, "neighbours": {"Cs": "9 H (1 at 3.17 and 8 at 3.25 Å)", "Ca": "6 H at 2.30 Å [CaH₆ octahedron]", "H1": "2 Ca at 2.30 Å (180° apart) and 4 Cs at 3.25 Å", "H2": "1 Ca at 2.30 Å and 5 Cs (1 at 3.17 and 4 at 3.25 Å)"}, "shortest_distances_of_other_pairs_Å": {"Cs–Ca": 3.98}, "lowest_mixture_of_other_formulas": [{"formula": "Cs3Ca2H7", "space_group": "I4/mmm", "share_of_atoms": 0.857, "formation_energy_eV_per_atom": -0.474, "structure_is_from": "Alexandria"}, {"formula": "CsH", "space_group": "Fm-3m", "share_of_atoms": 0.143, "formation_energy_eV_per_atom": -0.26, "structure_is_from": "the Materials Project"}], "energy_above_that_mixture_meV_per_atom": -5}, "structure": {"cell": {"a": 4.59, "c": 15.526}, "sites": [["Cs", "4e", 0, 0, 0.352], ["Ca", "2a", 0, 0, 0], ["H", "4c", 0, 0.5, 0], ["H", "4e", 0, 0, 0.1481]], "relaxed_in": "r²SCAN", "before_relaxation": {"source": "a calculated one from the Materials Project", "space_group": "I4/mmm", "cell": {"a": 4.603, "c": 15.508}, "sites": [["Cs", "4e", 0, 0, 0.3519], ["Ca", "2a", 0, 0, 0], ["H", "4c", 0, 0.5, 0], ["H", "4e", 0, 0, 0.1485]]}}, "notes_on_the_results": {"notes": ["Through its 6 H, Ca shares corners with 4 Ca (Ca–H–Ca 180°). That count leaves out Cs.", "Learned potentials relaxed some other structures of this formula and put them higher, and DFT didn't calculate them. The nearest is in space group Pnma, and is estimated to lie about 145 meV per atom higher.", "The relaxed crystal is itself among the listed phases, one from the Materials Project, and the Materials Project or the COD lists a sample in its space group.", "No moments survive from a start with parallel spins.", "The band gap is indirect, from the zone-boundary point k = (0.5, 0, 0.5) to a point near k = (0.5, 0, 0). At their nearest, the two edges' k-points lie 0.20 Å⁻¹ apart. The least direct gap lies at the zone-boundary point k = (0.5, 0, 0.5). Here k is in the reciprocal axes of the conventional cell."]}, "run_times": {"relaxation_and_ground_state": ["r²SCAN single point, 2 runs (7 atoms): 5 s (75 k-points, spin-polarised) and 7 s (243 k-points) on 4 vCPUs.", "r²SCAN relaxation (7 atoms, 75 k-points, 4 steps): 7 s on 4 vCPUs (AMD EPYC).", "r²SCAN single point with band energies, 2 runs (7 atoms, 75 k-points): 6 s (bands at 24 k-points) and 8 s (bands at 55 k-points) on 4 vCPUs (AMD EPYC).", "Together these used 2.2 vCPU-minutes."]}}